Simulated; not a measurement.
{"formula": "Zn2BeO3", "space_group": "Imm2", "property": "self-trapping of a carrier as a small polaron", "of": {"carrier": "hole"}, "method": {"name": "r²SCAN supercell at one k-point, searched from several distortions in PBEsol, with the carrier's self-interaction avoided by taking its energy from an orbital of the distorted, neutral cell and its forces from a run with a twentieth of it, and corrected for the cell's size", "program": "VASP 6.6.1, with our DFT code for the permittivities, and pydefect 0.10.1 for the correction", "known_error": "In 34 cases in oxides and halides, of which only three were free holes, it agreed with measurement on whether a carrier traps itself."}, "notes": ["A starting distortion around a single atom was calculated for O and Zn, and for no other element. The valence-band top is mixed with Zn's 3d levels, which r²SCAN puts too high. That favours a free hole, so a hole that would trap itself may have been missed.", "The remaining notes are on the crystal's structure and ground state.", "The gap of an oxide of Zn, Cd, In or tetravalent Sn in r²SCAN is often half the real one."], "caution": "Some of these results are doubtful; see the notes after them.", "structure": {"cell": {"a": 2.985, "b": 9.104, "c": 4.371}, "sites": [["Zn", "4d", 0, 0.3382, 0], ["Be", "2a", 0, 0, 0.0028], ["O", "2b", 0, 0.5, 0.298], ["O", "4d", 0, 0.1483, 0.2114]], "relaxed_in": "r²SCAN", "starting_structure": "a calculated one from the Alexandria database"}, "values": {"trapping_energy_eV": 0.0}, "ground_state": {"method": "r²SCAN", "program": "our DFT code", "energy_above_hull_meV_per_atom": 64, "magnetic_order": "none"}, "notes_on_the_results": {"notes": ["The supercell has 96 atoms, and its images lie 10.6 Å apart. In that cell, at one mean-value k-point, away from Γ, VASP relaxed five starting distortions with PBEsol, and then with r²SCAN the two lowest that stayed localised and the likeliest that didn't. In r²SCAN, at that k-point, the undistorted cell's highest filled orbital is 68% on O and 31% on Zn, counting only what lies within spheres about the atoms.", "No self-trapped hole was found. Held on and around one O (one with 1 Be and 3 Zn neighbours), it costs 0.06 eV more than a free hole at the valence-band top, and is on the verge of spreading out. So the trapping energy is given as 0, though that cost is within this method's error. A large polaron, wider than the cell, isn't ruled out."]}, "run_times": {"this_property": ["Our DFT code, r²SCAN single point (6 atoms, 144 k-points): 5 s on 4 vCPUs (Intel Xeon 6975P-C).", "Our DFT code, r²SCAN DFPT Γ-point phonons, permittivity and Born charges with their ground state (6 atoms, 243 k-points, further k-points of its own for the field's response): 36 s on 4 vCPUs (Intel Xeon 6975P-C).", "pydefect, finite-size charge corrections, 8 runs: 3 to 4 s each on 4 vCPUs (AMD EPYC), summing to 27 s."]}}